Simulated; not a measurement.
{"formula": "SiTe", "space_group": "Cmc2_1", "property": "lattice thermal conductivity", "of": {"temperature_K": 300}, "method": {"name": "the phonons' Boltzmann equation with three-phonon, four-phonon and isotope scattering, and wave-like tunnelling between branches, on forces from r²SCAN+rVV10", "program": "The DFT code, phono3py 4.13 and FourPhonon 1.3, with our own scripts for the force constants", "known_error": "In our test of r²SCAN+rVV10 near 300 K on 14 crystals of layers or chains, and none of molecules, it was typically a factor of 1.4 from the measured value, and mostly too high."}, "notes": ["The conductivity is a mean over directions, for the perfect lattice as it is at 0 K, whether or not that survives to this temperature.", "The force constants were fitted to the forces in 192 randomly displaced supercells, with Born charges found by perturbation theory with r²SCAN.", "Across weak bonds the value is the least sure: in three layered crystals, other random supercells moved it by 11 to 24%, and the ratio of the best direction to the worst by up to 37%.", "The strongest bonds set the cubic forces' share, which says little of a loosely held atom.", "The carriers' medians are weighted by the heat that each mode carries, and that of the free path needn't be the product of the other two. These medians follow whichever modes still carry the heat, so more scattering can raise them.", "The carriers' speed along a direction is only its part that way, and the figures that name no direction are of the mean.", "Branches are counted from the lowest at each wavevector.", "The phonons' mesh has 3,610 wavevectors, and a listed mode's share of the heat is that of all its equivalent wavevectors together. The modes nearest Γ also stand for the longer waves that the mesh misses, so their shares, and those of the lowest frequencies, depend on the mesh.", "The grains' walls are taken to scatter every phonon. The values by axis within one grain include tunnelling.", "Wavevectors q are in the reciprocal axes of the conventional cell. After ≡ comes the shortest equivalent one.", "The values leave out spin–orbit coupling.", "The remaining notes are on the crystal's structure and ground state.", "Without spin–orbit coupling, a narrow gap in r²SCAN+rVV10 of a compound of Sb, Te, Hg or Tl can be too wide as well as too narrow."], "structure": {"cell": {"a": 3.839, "b": 14.69, "c": 4.066}, "sites": [["Si", "4a", 0, 0.0414, 0], ["Te", "4a", 0, 0.3496, 0.3936]], "relaxed_in": "r²SCAN+rVV10", "starting_structure": "a calculated one from the Alexandria database"}, "values": {"conductivity_W_per_m_K": 9.2, "conductivity_by_axis_W_per_m_K": {"a": 13, "b": 1.4, "c": 14}, "isotopically_pure_conductivity_W_per_m_K": 9.7, "conductivity_in_100_nm_grains_W_per_m_K": 6.4, "conductivity_by_axis_within_one_100_nm_grain_W_per_m_K": {"a": 7.9, "b": 0.73, "c": 11}, "frequency_below_which_heat_is_carried_in_100_nm_grains_cm-1": {"50%": 71, "90%": 255}, "percent_of_heat_by_the_lowest_three_branches_in_100_nm_grains": 50, "lattice_thermal_diffusivity_mm2_per_s": 7.2, "isochoric_heat_capacity_MJ_per_m3_K": 1.29, "heat_carriers": {"median_free_path_nm": 26, "median_speed_km_per_s": 2.1, "median_lifetime_ps": 15, "percent_of_heat_capacity_that_carries_half_the_heat": 8.1}, "heat_carriers_along_the_best_direction": {"median_speed_km_per_s": 1.8, "median_lifetime_ps": 11, "percent_of_heat_capacity_that_carries_half_the_heat": 7.0}, "heat_carriers_along_the_worst_direction": {"median_speed_km_per_s": 1.2, "median_lifetime_ps": 44, "percent_of_heat_capacity_that_carries_half_the_heat": 0.19}, "frequency_below_which_heat_is_carried_cm-1": {"50%": 58, "90%": 213}, "percent_of_heat_by_frequency_cm-1": {"0 to 50": 42, "50 to 100": 34, "100 to 150": 5, "150 to 200": 7, "200 to 250": 5, "250 to 300": 3, "300 to 350": 2, "over 350": 3}, "percent_of_heat_by_branch": {"1": 16, "2": 19, "3": 25, "4": 9, "5": 6, "6": 4, "7 to 12": 20}, "modes_that_carry_the_most_heat": [{"branch": 3, "at": "q = (1/19, 0, 1/19)", "equivalent_wavevectors": 4, "frequency_cm-1": 24, "speed_km_per_s": 4.3, "lifetime_ps": 150, "percent_of_heat": 2.0}, {"branch": 3, "at": "q = (1/19, 0, 0)", "equivalent_wavevectors": 2, "frequency_cm-1": 23, "speed_km_per_s": 4.8, "lifetime_ps": 180, "percent_of_heat": 1.9}, {"branch": 3, "at": "q = (1/19, 1/5, 1/19)", "equivalent_wavevectors": 8, "frequency_cm-1": 27, "speed_km_per_s": 4.1, "lifetime_ps": 55, "percent_of_heat": 1.2}, {"branch": 3, "at": "q = (2/19, 1/5, 1/19)", "equivalent_wavevectors": 8, "frequency_cm-1": 46, "speed_km_per_s": 4.1, "lifetime_ps": 44, "percent_of_heat": 0.8}, {"branch": 3, "at": "q = (1/19, 1/5, 0)", "equivalent_wavevectors": 4, "frequency_cm-1": 26, "speed_km_per_s": 4.4, "lifetime_ps": 55, "percent_of_heat": 0.8}, {"branch": 3, "at": "q = (2/19, 0, 1/19)", "equivalent_wavevectors": 4, "frequency_cm-1": 44, "speed_km_per_s": 4.3, "lifetime_ps": 72, "percent_of_heat": 0.8}, {"branch": 2, "at": "q = (1/19, 1/5, 1/19)", "equivalent_wavevectors": 8, "frequency_cm-1": 21, "speed_km_per_s": 3.4, "lifetime_ps": 44, "percent_of_heat": 0.7}, {"branch": 3, "at": "q = (2/19, 1/5, 2/19)", "equivalent_wavevectors": 8, "frequency_cm-1": 47, "speed_km_per_s": 3.8, "lifetime_ps": 39, "percent_of_heat": 0.6}], "heat_capacity_weighted_anharmonic_linewidth_percent_of_frequency": 0.79, "cubic_forces_at_classical_thermal_displacements_percent_of_harmonic": 16, "four_phonon_percent_of_heat_carrying_phonons_scattering": 10, "tunnelling_percent_of_conductivity": 0}, "ground_state": {"method": "r²SCAN+rVV10", "program": "dft", "energy_above_hull_meV_per_atom": 58, "magnetic_order": "none"}, "notes_on_the_results": {"notes": ["The conductivity would be 16% higher without four-phonon scattering, and 9% lower in the relaxation-time approximation.", "Our own correction for the longest sound waves, which phono3py's mesh samples poorly, gives 5% of the conductivity.", "By the fitted force constants, the lowest optical mode at Γ is 57 cm⁻¹, moving the atoms mostly along c, with 99% of its kinetic energy on Te; and the lowest mode of the waves that double the cell, at the zone-boundary point q = (1, 0, 0) ≡ (0, 1, 0), is 24 cm⁻¹, moving the atoms mostly along c, with 74% of its kinetic energy on Te and 26% on Si. Under 40 cm⁻¹ the fit can be off by tens of cm⁻¹, and can hide a weak instability. A mode can be low because its atoms are heavy, so these shares needn't show which atom is held most loosely.", "A separate calculation of its harmonic spectrum, by frozen waves, found no imaginary mode at its own wavevectors.", "The remaining notes are on the crystal's structure and ground state.", "The crystal's relaxation began in space group P2_1 with 4 atoms in the primitive cell, and ended within 0.03 Å of the higher symmetry of space group Cmc2_1."]}, "run_times": {"this_property": ["Drawing of randomly displaced supercells: 1 s on 4 vCPUs (AMD EPYC).", "r²SCAN+rVV10 single point, 78 runs: from 7 s (20 atoms, 18 k-points) to 20 s (32 atoms, 18 k-points) on 16 vCPUs, summing to 13 min.", "r²SCAN+rVV10 single point, 118 runs: from 9 s (16 atoms, 2×2×2 k-mesh) to 26 s (32 atoms, 6 k-points) on 4 vCPUs (AMD EPYC), summing to 31 min.", "r²SCAN DFPT permittivity and Born charges with their ground state (4 atoms, 336 k-points, further k-points of its own for the field's response): 28 s on 16 vCPUs (AMD EPYC).", "phono3py and FourPhonon, phonon Boltzmann transport with three-phonon scattering and randomly sampled four-phonon processes, after a fit of force constants to given forces (4 atoms, 3,610 three-phonon q-points): 5.7 min on 16 vCPUs (Intel Xeon).", "Together these used 7.3 vCPU-hours."]}}